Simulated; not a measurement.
{"formula": "TeSO5", "space_group": "P-1", "property": "Seebeck coefficient against doping and temperature", "of": {"carriers": "electrons"}, "method": {"name": "Boltzmann equation at a constant relaxation time, on r²SCAN's bands with spin–orbit coupling and without rVV10", "program": "The DFT code and BoltzTraP2 26.3.1", "known_error": "In our only tests with gaps over 1 eV in r²SCAN, on three oxides and TiCoSb, whose gaps reach 2.2 eV, it fell short of all 14 measured coefficients, typically by a third. Our checks add no k-points between the lines that a note describes, so a value can occasionally be off by several times what they show, above all where many bands cross near an edge, as in a supercell."}, "notes": ["Each mass is that of one parabolic band with as many electrons and the same conductivity or Seebeck coefficient.", "While one sign of carrier conducts, the coefficient depends on how the relaxation time changes with energy, and not on its length. The second set of values has scattering in proportion to the density of states, which in doped crystals missed measurements by more, nearly always falling short, and sometimes had the wrong sign.", "The highest power factor is sought among the dopings of 10¹⁷ to 10²¹ per cm³ that give the coefficient the carriers' own sign, and leave the Fermi level within 0.5 eV of the gap.", "Doping only moves the Fermi level in the static crystal's bands, which is crude at 10²¹ per cm³. Phonon drag and polarons are left out, and whether the crystal can be so doped or so heated isn't calculated.", "The remaining notes are on the crystal's structure and ground state.", "The gap in r²SCAN+rVV10 is typically 20 to 30% too narrow, by our tests.", "With spin–orbit coupling a gap in r²SCAN+rVV10 is usually too narrow, so it needn't be nearer the real one than the gap without."], "caution": "Some of these results are doubtful; see the notes after them.", "values": {"net_doping_per_cm3": [1e+18, 1e+19, 1e+20, 1e+21], "seebeck_coefficient_microvolt_per_K": {"300 K": [-684, -486, -286, -83], "600 K": [-723, -525, -326, -121], "900 K": [-744, -546, -347, -143]}, "seebeck_coefficient_with_scattering_by_density_of_states_microvolt_per_K": {"300 K": [-683, -484, -285, -86], "600 K": [-726, -528, -329, -126], "900 K": [-750, -552, -353, -150]}, "seebeck_coefficient_by_axis_microvolt_per_K": {"best conducting": {"300 K": [-689, -491, -292, -91], "600 K": [-730, -532, -333, -130], "900 K": [-751, -552, -354, -150]}, "second": {"300 K": [-673, -475, -275, -64], "600 K": [-706, -508, -308, -98], "900 K": [-726, -528, -328, -121]}, "third": {"300 K": [-714, -516, -318, -114], "600 K": [-739, -541, -341, -131], "900 K": [-750, -552, -352, -144]}}, "conductivity_over_relaxation_time_1e18_per_ohm_m_s": {"300 K": [0.0037, 0.037, 0.36, 2.6], "600 K": [0.0023, 0.023, 0.22, 1.8], "900 K": [0.0016, 0.016, 0.16, 1.3]}, "conductivity_over_relaxation_time_by_axis_1e18_per_ohm_m_s": {"best conducting": {"300 K": [0.0074, 0.074, 0.72, 5.5], "600 K": [0.0047, 0.047, 0.46, 3.8], "900 K": [0.0035, 0.035, 0.35, 3.0]}, "second": {"300 K": [0.0037, 0.036, 0.35, 2.4], "600 K": [0.002, 0.02, 0.19, 1.4], "900 K": [0.0013, 0.013, 0.13, 1.0]}, "third": {"300 K": [0.00012, 0.0012, 0.012, 0.11], "600 K": [9e-05, 0.00089, 0.0088, 0.077], "900 K": [6.8e-05, 0.00068, 0.0067, 0.058]}}, "fermi_level_above_the_conduction_band_bottom_eV": {"300 K": [-0.17, -0.11, -0.05, 0.03], "600 K": [-0.37, -0.25, -0.13, 0.01], "900 K": [-0.59, -0.41, -0.23, -0.03]}, "conductivity_mass_in_electron_masses": {"300 K": [7.6, 7.6, 7.8, 11], "600 K": [12, 12, 13, 16], "900 K": [17, 17, 18, 21]}, "seebeck_mass_in_electron_masses": {"300 K": [4.4, 4.4, 4.2, 2.9], "600 K": [3.0, 3.0, 2.9, 2.3], "900 K": [2.3, 2.3, 2.3, 1.9]}, "highest_power_factor_over_relaxation_time_1e10_W_per_m_K2_s": {"300 K": 3.7, "600 K": 3.4, "900 K": 3.1}, "doping_at_that_power_factor_per_cm3": {"300 K": 3e+20, "600 K": 4e+20, "900 K": 5e+20}, "seebeck_coefficient_at_that_power_factor_microvolt_per_K": {"300 K": -196, "600 K": -198, "900 K": -198}, "gap_of_these_bands_eV": 3.78}, "structure": {"cell": {"a": 8.175, "b": 8.328, "c": 11.792, "alpha": 82.3, "beta": 71.02, "gamma": 81.26}, "sites": [["Te", "2i", 0.0516, 0.2233, 0.2242], ["Te", "2i", 0.0714, 0.8195, 0.1577], ["Te", "2i", 0.4039, 0.2533, 0.3458], ["Te", "2i", 0.4321, 0.6904, 0.2626], ["S", "2i", 0.1869, 0.3448, 0.601], ["S", "2i", 0.2234, 0.8304, 0.5237], ["S", "2i", 0.2468, 0.388, 0.9565], ["S", "2i", 0.3087, 0.8962, 0.8799], ["O", "2i", 0.0293, 0.8614, 0.5887], ["O", "2i", 0.0819, 0.4856, 0.6545], ["O", "2i", 0.1108, 0.1892, 0.6717], ["O", "2i", 0.1246, 0.9221, 0.8781], ["O", "2i", 0.1403, -0.0041, 0.2154], ["O", "2i", 0.1725, 0.3394, 0.4757], ["O", "2i", 0.1711, 0.5264, 0.0252], ["O", "2i", 0.1991, 0.2313, 0.0376], ["O", "2i", 0.2009, 0.3832, 0.8478], ["O", "2i", 0.2284, 0.6719, 0.2203], ["O", "2i", 0.2583, 0.2749, 0.2438], ["O", "2i", 0.2417, 0.7012, 0.4413], ["O", "2i", 0.2905, 0.9751, 0.4521], ["O", "2i", 0.304, 0.878, 0.0087], ["O", "2i", 0.3024, 0.769, 0.6184], ["O", "2i", 0.3727, 0.3243, 0.5869], ["O", "2i", 0.3914, 0.7377, 0.8286], ["O", "2i", 0.4085, 0.0259, 0.8118], ["O", "2i", 0.446, 0.3749, 0.917], ["O", "2i", 0.4547, 0.4713, 0.3196]], "relaxed_in": "r²SCAN+rVV10", "starting_structure": "a calculated one from the Materials Project"}, "ground_state": {"method": "r²SCAN+rVV10", "program": "dft", "energy_above_hull_meV_per_atom": 0, "magnetic_order": "none"}, "notes_on_the_results": {"notes": ["The electrons are so heavy that they may hop rather than move in bands, which the calculation assumes.", "The bands have a gap of 3.78 eV, against a gap of 3.99 eV without spin–orbit coupling.", "Within 0.3 eV of their bottom, the conduction bands have minima at a point near k = (0.15, 0.17, 0) (2 valleys), at the zone-boundary point k = (0, 0, 0.5) (one valley, 0.06 eV higher) and at the zone-boundary point k = (0.5, 0.5, 0.5) (one valley, 0.13 eV higher). Here k is in the reciprocal axes of the conventional cell. Valleys with a barrier of under 15 meV between them count as one. Where two bands cross, the interpolation can make the crossing look like a valley.", "The sums count the calculated bands' states within 1.2 eV of the band edges, with BoltzTraP2's limit on the Fermi function's argument (fd._FD_XMAX) set to 60. For the second set, our script finds the mean squared velocity at each energy in bins of 0.005 meV, on up to eight randomly shifted k-meshes.", "BoltzTraP2 interpolated the bands from 182 k-points that symmetry leaves distinct, and misses further points near the edges by about 2 meV. The crystal's lattice planes lie up to 11.1 Å apart, so each k-point near a band edge was put on a line of 12 across the zone, at right angles to those planes. As a check, the sums were repeated with lines of half as many, and with a Fourier series that is smoother from one line to the next, each time with other random shifts. That changes the given tables of Seebeck coefficients and conductivities by 3% or less, with a coefficient's size taken as at least 86 μV/K and at most 500.", "The values without an axis are for grains of all orientations side by side. In so low a symmetry the axes are the conductivity's principal ones, which are found anew at each doping and temperature. It can conduct under 5% as well along the third as it does at best, so the coefficient there is of little use.", "The remaining notes are on the crystal's structure and ground state.", "The ground state's band edges weren't searched for again with spin–orbit coupling, so its gap with that may be too wide."]}, "run_times": {"this_property": ["r²SCAN single point, 2 runs (56 atoms): 15 s (18 k-points) and 34 s (72 k-points) on 16 vCPUs (AMD EPYC).", "r²SCAN single point with band energies, 3 runs (56 atoms, 18 k-points): from 33 s (bands at 45 k-points) to 66 s (bands at 96 k-points) on 16 vCPUs (AMD EPYC), summing to 2.3 min.", "r²SCAN+SOC single point with band energies, 2 runs (56 atoms, 18 k-points): 1.7 min (bands at 37 k-points) and 2.7 min (bands at 56 k-points) on 16 vCPUs (AMD EPYC).", "r²SCAN+SOC single point with band energies, 2 runs (56 atoms, 18 k-points): 6.9 min (bands at 66 k-points) and 7.3 min (bands at 65 k-points) on 16 vCPUs (Intel Xeon).", "BoltzTraP2, band interpolation and Boltzmann transport, 3 runs (56 atoms, 34 bands): from 22 s to 32 s (both of those: 182 irreducible k-points) on 4 vCPUs (AMD EPYC), summing to 77 s.", "BoltzTraP2, band interpolation and search for valleys (56 atoms, 34 bands, 57 irreducible k-points): 2 s on 4 vCPUs (AMD EPYC).", "Together these used 5.9 vCPU-hours."]}}